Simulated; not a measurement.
{"formula": "SbH", "space_group": "C2/m", "property": "Mössbauer parameters", "of": {"nucleus": "121Sb"}, "method": {"name": "r²SCAN+rVV10", "program": "dft", "known_error": "In our tests its isomer shifts missed 16 measured ones by 0.5 mm/s on average, and its quadrupole couplings missed 83 measured ones of various elements, three of them Sb's, by 10% in the median."}, "notes": ["The parameters are for atoms at rest. Velocities are for the γ ray of 37.13 keV. The coupling is eQVzz, for the ground level's tabulated quadrupole moment Q of −543 mb (Stone, IAEA, INDC(NDS)-0833, 2021).", "The isomer shift is against InSb, from the density at the nucleus by a straight line that is fitted to the measured shifts of 16 sites. In our tests that line put InSb itself at +0.47 mm/s, and not at zero. How well it ranks similar crystals hasn't been tested.", "Spin–orbit coupling is left out, which can move the gradients at and beside Sb. In our tests it moved some heavy elements' by next to nothing, and Bi's in Bi₂Se₃ by over half.", "The remaining notes are on the crystal's structure and ground state.", "The gap in r²SCAN+rVV10 is typically 20 to 30% too narrow, by our tests.", "With spin–orbit coupling a gap in r²SCAN+rVV10 is usually too narrow, so it needn't be nearer the real one than the gap without."], "structure": {"cell": {"a": 7.058, "b": 4.076, "c": 7.769, "beta": 106.09}, "sites": [["Sb", "4i", 0.1999, 0, 0.1085], ["H", "4i", 0.0359, 0, 0.4726]], "relaxed_in": "r²SCAN+rVV10", "starting_structure": "a calculated one from the Alexandria database"}, "values": {"sites": {"Sb": {"isomer_shift_mm_per_s": -2.37, "quadrupole_coupling_mm_per_s": 6.0, "Vzz_1e21_V_per_m2": -13.7, "asymmetry": 0.02, "Vzz_axis": "at 55° to its shortest bond (to Sb)"}}}, "ground_state": {"method": "r²SCAN+rVV10", "program": "dft", "energy_above_hull_meV_per_atom": 72, "magnetic_order": "none"}, "notes_on_the_results": {"notes": ["By Löwdin's projections, Sb's valence shell holds 1.81 s and 3.14 p electrons, of which the p orbital along the axis of Vzz holds 1.18 electrons, and the two across it 0.98 each on average. These counts move charge from anions to cations, so they compare only between sites with like neighbours, and to about 0.03 electron. In our tests such counts followed large changes of a gradient, but not always those of about 10%. In a few test crystals an s electron was worth about −19 mm/s of shift, and a p electron +1."]}, "run_times": {"this_property": ["r²SCAN+rVV10 single point with electric field gradients (4 atoms, 405 k-points): 8 s on 4 vCPUs (Intel Xeon).", "r²SCAN+rVV10 single point (4 atoms, 405 k-points): 11 s on 4 vCPUs (Intel Xeon).", "Together these used 76 vCPU-seconds."]}}